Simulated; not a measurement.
{"formula": "Zr6CoZn2", "space_group": "P-62m", "property": "electric field gradients and quadrupole couplings", "method": {"name": "r²SCAN", "program": "dft", "known_error": "In our tests on 74 crystals, 83 quadrupole couplings of various elements lay typically 10% from the measured ones, and within 25% four times in five, though small ones can be far off."}, "notes": ["The gradients are for atoms at rest. Vzz is the tensor's principal value of largest size. A coupling is the size of eQVzz/h, for the isotope's tabulated quadrupole moment Q (Stone, IAEA, INDC(NDS)-0833, 2021). A site's number counts its element's sites in the structure's order.", "The remaining notes are on the crystal's structure and ground state.", "r²SCAN puts the magnetic metals Cr, Fe and Co too low in energy beside many of their compounds, so one that has been made can seem unstable, most of all where that element is among its competing phases."], "caution": "Some of these results are doubtful; see the notes after them.", "values": {"sites": {"Zr1": {"Vzz_1e21_V_per_m2": -6.35, "asymmetry": 0.11, "isotope": "91Zr", "quadrupole_coupling_size_MHz": 27.0, "highest_NQR_line_MHz": 8.08}, "Zr2": {"Vzz_1e21_V_per_m2": 7.24, "asymmetry": 0.26, "isotope": "91Zr", "quadrupole_coupling_size_MHz": 30.8, "highest_NQR_line_MHz": 9.13}, "Co": {"Vzz_1e21_V_per_m2": 8.14, "asymmetry": 0.0, "Vzz_axis": "along c", "isotope": "59Co", "quadrupole_coupling_size_MHz": 82.7, "highest_NQR_line_MHz": 17.7}, "Zn": {"Vzz_1e21_V_per_m2": 6.46, "asymmetry": 0.0, "isotope": "67Zn", "quadrupole_coupling_size_MHz": 19.1, "highest_NQR_line_MHz": 5.72}}}, "structure": {"cell": {"a": 7.908, "c": 3.266}, "sites": [["Zr", "3f", 0.4015, 0, 0], ["Zr", "3g", 0.7516, 0, 0.5], ["Co", "1a", 0, 0, 0], ["Zn", "2d", "1/3", "2/3", 0.5]], "relaxed_in": "r²SCAN", "starting_structure": "a calculated one from the Alexandria database"}, "ground_state": {"method": "r²SCAN", "program": "dft", "energy_above_hull_meV_per_atom": 22, "magnetic_order": "none"}, "notes_on_the_results": {"notes": ["By Löwdin's projections, Co's d orbitals hold 7.91 electrons, and dxy + dx²−y² − (dxz + dyz)/2 − dz² is 0.00, with z along the axis of Vzz. These counts move charge from anions to cations, so they compare only between sites with like neighbours, and to about 0.03 electron. A positive imbalance makes Vzz more positive, but uneven p orbitals, which aren't counted, often outweigh it.", "At Zr1, Zr2 and Zn, a coarser mesh of k-points may change the gradient by up to a quarter, or by 0.04 × 10²¹ V/m² where it is small."]}, "run_times": {"this_property": ["r²SCAN single point with electric field gradients (9 atoms, 3,025 k-points): 28 s on 16 vCPUs (AMD EPYC).", "r²SCAN single point with electric field gradients (9 atoms, 1,216 k-points): 44 s on 4 vCPUs (AMD EPYC).", "r²SCAN single point (9 atoms, 735 k-points): 42 s on 4 vCPUs (AMD EPYC).", "Together these used 13 vCPU-minutes."]}}